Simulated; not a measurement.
{"formula": "Gd3Mg3AuTl2", "space_group": "P-62m", "property": "orbital make-up of the electronic states", "method": {"name": "r²SCAN, with Löwdin's projections of the states", "program": "our DFT code", "known_error": "In our tests on 61 crystals, our DFT code and VASP agreed within 0.05 eV on a centre and 1 point on a share nine times in ten, but another choice of orbitals often changes a share by 10 to 60% of itself, and typically moves a centre by 0.1 eV, or by 0.3 for an early metal's d and 0.7 for a metal's p."}, "notes": ["Our DFT code projects the states on free atoms' orbitals, made orthogonal by Löwdin's method, and our own script averages over energy, so counts and shares are approximate.", "A shell's centre is the mean energy of the middle 80% of its filled states, over all its element's atoms, and its marks are the means around their 10% and 90% points. Its count includes its share of the bonds, so a formally empty shell has one too.", "r²SCAN puts Gd's filled 4f states about 3 eV too high, and its empty ones too low.", "Energies are from the Fermi level, and states are counted down to −12 eV, or −17 for Gd 5d, Tl 6s and Tl 6p. A shell may have gaps between its marks, so its centre is a mean and needn't be a level. Weight in a distant band can pull a mark far out, and the centre too.", "Densities of states are of both spins, and are converged to about 5%, except beside narrow peaks and in dips. Those at the Fermi level are averaged over about 0.1 eV, so beside a steep edge they take in its tail.", "The rest of the states lies in shells that aren't named, such as most elements' outer s, or in no orbital, as between the atoms. Most metals' empty p shells aren't projected on, so their neighbours' counts and shares take in part of that weight.", "The d shell of Gd is wide enough to take in part of the neighbours' states, so its weight in the filled states and at the Fermi level can be too high.", "These states are calculated without spin–orbit coupling, which would split Au 5d, Gd 4f and Tl 6p.", "The remaining notes are on the crystal's structure and ground state.", "r²SCAN can choose the wrong magnetic order in a metal."], "structure": {"cell": {"a": 7.567, "c": 4.521}, "sites": [["Gd", "3f", 0.4085, 0, 0], ["Mg", "3g", 0.7656, 0, 0.5], ["Au", "1a", 0, 0, 0], ["Tl", "2d", "1/3", "2/3", 0.5]], "relaxed_in": "r²SCAN", "starting_structure": "a calculated one from the Open Quantum Materials Database"}, "values": {"filled_shells": {"Gd 5d": {"electrons_per_atom": 2.2, "centre_eV": -1.63, "lower_mark_eV": -6.0, "upper_mark_eV": -0.2}, "Gd 4f": {"electrons_per_atom": 7.0, "centre_eV": -5.64, "lower_mark_eV": -5.7, "upper_mark_eV": -5.6}, "Au 5d": {"electrons_per_atom": 9.7, "centre_eV": -4.91, "lower_mark_eV": -5.2, "upper_mark_eV": -4.7}, "Tl 6s": {"electrons_per_atom": 1.4, "centre_eV": -6.96, "lower_mark_eV": -7.8, "upper_mark_eV": -4.3}, "Tl 6p": {"electrons_per_atom": 2.9, "centre_eV": -1.53, "lower_mark_eV": -3.5, "upper_mark_eV": -0.3}}, "states_at_the_fermi_level_per_eV_per_atom": 0.42, "mean_states_per_eV_per_atom_in_ranges_from_the_fermi_level": {"−1.5 to 0 eV": 0.68, "−0.3 to 0 eV": 0.65, "0 to 0.3 eV": 0.42, "0 to 1.5 eV": 1.11}, "shares_at_the_fermi_level_percent": {"Gd 5d": 54, "Tl 6p": 23, "Gd 4f": 2, "Au 5d": 1, "the rest": 20}, "states_at_the_fermi_level_per_eV_per_atom_of_its_element": {"Gd 5d": 0.68, "Gd 4f": 0.029, "Au 5d": 0.027, "Tl 6s": 0.009, "Tl 6p": 0.43}}, "ground_state": {"method": "r²SCAN", "program": "our DFT code", "energy_above_hull_meV_per_atom": 0, "magnetic_order": "antiferromagnetic"}, "notes_on_the_results": {"notes": ["Within 1.5 eV of the Fermi level the density of states, per eV and atom and averaged over about 0.1 eV, is highest (9.03) at the upper end of that range. Within 1.5 eV of the Fermi level it is lowest (0.31) at +0.60 eV."]}, "run_times": {"this_property": ["Our DFT code, r²SCAN single point with density of states (18 atoms, 6×6×6 k-mesh, 12×12×12 k-mesh for the density of states, spin-polarised): 14 min on 16 vCPUs (Intel Xeon)."]}}